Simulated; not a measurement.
{"formula": "NaTl3Tc2O8", "space_group": "C2/m", "property": "relaxed structure and formation energy", "method": {"name": "r²SCAN", "program": "our DFT code", "known_error": "On oxides and halides in our tests, it missed measured formation enthalpies by 0.07 eV per atom and volumes by 1% on average. Its competing phases and elements may have used any of our builds. Put on one zero, their energies agreed within 0.13 meV per atom in nine of ten, but about one magnetic run in fifty ended in another state."}, "notes": ["A learned potential took the relaxation's first steps, and DFT finished it. No distortion of lower symmetry was looked for, except any that an order of spins or orbitals brings, so the crystal may be unstable against one.", "The values with spin–orbit coupling rest on a further run, with no atom moved and the spins started along c. All the others leave it out. In our tests on six compounds, our DFT code and VASP differed by 0.01 eV per atom on average in the coupling's effect on the formation energy.", "The hull is built from a list of measured and predicted phases of these elements, in the same method. Most of those were relaxed by a learned potential and then loosely by DFT, which in a few left the potential's cell as it was.", "In our tests the cohesive energies of 22 transition metals missed by 0.4 eV per atom on average, and a compound carries its elements' errors in proportion.", "Without spin–orbit coupling, which lowers free atoms of Tl, Pb, Bi and Po, the cohesive energy is too high.", "The density takes Tc's mass number as 98.", "A label such as Tl1 counts that element's sites, in the structure's order.", "The formation energy is relative to bcc Na, hcp Tl, hcp Tc and O₂ molecules.", "Our list of phases has no other structure of this formula, so none was compared.", "Technetium has no stable isotope, so this crystal is radioactive.", "Without a U, r²SCAN can turn an insulating oxide or halide with moments into a metal.", "r²SCAN can give a metal moments that are too large, or that the real one lacks, and can choose the wrong order."], "caution": "Some of these results are doubtful; see the notes after them.", "structure": {"cell": {"a": 10.485, "b": 6.058, "c": 7.757, "beta": 90.27}, "sites": [["Na", "2a", 0, 0, 0], ["Tl", "2c", 0, 0, 0.5], ["Tl", "4i", 0.3238, 0, 0.1652], ["Tc", "4i", 0.331, 0, 0.7129], ["O", "4i", 0.1733, 0, 0.7949], ["O", "4i", 0.3454, 0, 0.4873], ["O", "8j", 0.1021, 0.2496, 0.2109]], "relaxed_in": "r²SCAN", "before_relaxation": {"source": "a calculated one from the Alexandria database", "space_group": "P-3m1", "cell": {"a": 6.192, "c": 7.883}, "sites": [["Na", "1a", 0, 0, 0], ["Tl", "1b", 0, 0, 0.5], ["Tl", "2d", "1/3", "2/3", 0.1659], ["Tc", "2d", "1/3", "2/3", 0.7134], ["O", "2d", "1/3", "2/3", 0.4875], ["O", "6i", 0.1765, 0.8235, 0.7938]]}}, "values": {"formation_energy_eV_per_atom": -1.391, "energy_above_hull_meV_per_atom": 16, "cohesive_energy_eV_per_atom": 4.43, "band_gap_eV": 0.0, "states_at_fermi_level_per_eV_per_atom": 0.13, "unenhanced_sommerfeld_coefficient_mJ_per_K2_per_mol_of_atoms": 0.31, "density_g_per_cm3": 6.47, "volume_Å3_per_atom": 17.6, "magnetic_order": "ferromagnetic", "kind_of_order_is_decided_in_this_method": false, "net_moment_μB_per_formula_unit": 2.0, "formation_energy_with_spin_orbit_eV_per_atom": -1.352, "band_gap_with_spin_orbit_eV": 0.0, "states_at_fermi_level_with_spin_orbit_per_eV_per_atom": 0.14, "dimensions_of_bonding": 3, "is_polar": false, "nearest_neighbours_Å": {"Tc–O": 1.76, "Na–O": 2.42, "Tl–O": 2.51}, "neighbours": {"Na": "6 O (2 at 2.42 and 4 at 2.47 Å) [NaO₆ octahedron, angles 76 to 104°]", "Tl1": "10 O (6 at 2.91 and 4 at 3.44 Å) [2 more O at 3.62 Å]", "Tl2": "3 O (1 at 2.51 and 2 at 2.80 Å) [TlO₃, with angles of 65 and 87°; 2 more O at 3.04 Å]", "Tc": "4 O (1 at 1.76 and 3 at 1.77 Å) [TcO₄ tetrahedron, angles 104 to 118°]", "O1": "1 Tc at 1.77 Å, 1 Na at 2.42 Å and 1 Tl at 2.91 Å", "O2": "1 Tc at 1.76 Å and 3 Tl (1 at 2.51 and 2 at 3.44 Å)", "O3": "1 Tc at 1.77 Å, 1 Na at 2.47 Å and 2 Tl at 2.80 and 2.91 Å"}, "shortest_distances_of_other_pairs_Å": {"Tl–Tc": 3.51, "Na–Tl": 3.62}, "lowest_mixture_of_other_formulas": [{"formula": "Tl3Tc2O8", "space_group": "R-3m", "share_of_atoms": 0.663, "formation_energy_eV_per_atom": -1.363, "structure_is_from": "Alexandria"}, {"formula": "Na2TcO3", "space_group": "C2/m", "share_of_atoms": 0.184, "formation_energy_eV_per_atom": -1.815, "structure_is_by_analogy": true}, {"formula": "Tl2O", "space_group": "R-3m", "share_of_atoms": 0.092, "formation_energy_eV_per_atom": -0.664, "structure_is_from": "the Materials Project"}, {"formula": "NaTcO4", "space_group": "I4_1/a", "share_of_atoms": 0.061, "formation_energy_eV_per_atom": -1.777, "structure_is_by_analogy": true}], "energy_above_that_mixture_meV_per_atom": 16}, "notes_on_the_results": {"notes": ["The states at the Fermi level are averaged over about 0.1 eV. Its bands overlap so little that this average may be what gives it most of them, so they and the Sommerfeld coefficient are only rough.", "The crystal's relaxation began in space group P-3m1 with 14 atoms in the primitive cell, and didn't keep that symmetry.", "Through its 6 O, Na shares faces with 2 Tl, edges with 2 Tl, and corners with 6 Tc. Through its 10 O, Tl1 shares faces with 2 Na, edges with 4 Tl and 4 Tc, and corners with 4 Tl and 2 Tc. Through its 3 O, Tl2 shares edges with 1 Na and 1 Tl, and corners with 2 Tl (Tl–O–Tl 94°) and 3 Tc. Through its 4 O, Tc shares edges with 2 Tl, and corners with 3 Na and 4 Tl.", "The magnetic order is undecided, since the lowest states are too close to rank with confidence.", "It has no gap, as the valence and conduction bands overlap, by at least 0.04 eV.", "With spin–orbit coupling it has no gap, as the valence and conduction bands, of both spins together, overlap by at least 0.05 eV. Without it there is none, as they overlap by at least 0.04 eV. The two overlaps come from different k-points, so a change in them needn't all be the coupling's."]}, "run_times": {"relaxation_and_ground_state": ["The learned potential PET-MAD, first guess at the structure, which DFT may not use (14 atoms): 13 s on 4 vCPUs (AMD EPYC).", "Our DFT code, r²SCAN single point, 8 runs (14 atoms): from 13 s (36 k-points, spin-polarised) to 38 s (4×4×4 k-mesh, spin-polarised, light settings) on 4 vCPUs (Intel Xeon), summing to 3.1 min.", "Our DFT code, r²SCAN single point, 12 runs (spin-polarised): from 8 s (14 atoms, 192 k-points, light settings) to 72 s (56 atoms, 48 k-points, light settings) on 16 vCPUs (Intel Xeon), summing to 4.7 min.", "Our DFT code, r²SCAN relaxation, 12 runs (spin-polarised): from 19 s (14 atoms, 448 k-points, 2 steps) to 5.5 min (56 atoms, 128 k-points, 2 steps) on 16 vCPUs (Intel Xeon), summing to 24 min.", "Our DFT code, r²SCAN single point with band energies, 5 runs (14 atoms, 360 k-points, spin-polarised): from 23 s (bands at 11 k-points) to 64 s (bands at 51 k-points) on 16 vCPUs (Intel Xeon), summing to 3.1 min.", "Our DFT code, r²SCAN single point with density of states (14 atoms, 75 k-points, 600-point k-mesh for the density of states, spin-polarised): 13 s on 16 vCPUs (Intel Xeon).", "Our DFT code, r²SCAN+SOC single point with density of states (14 atoms, 75 k-points, 600-point k-mesh for the density of states): 62 s on 16 vCPUs (Intel Xeon).", "Our DFT code, r²SCAN+SOC single point with band energies (14 atoms, 75 k-points, bands at 13 k-points): 33 s on 16 vCPUs (Intel Xeon).", "Together these used 9.1 vCPU-hours."]}}